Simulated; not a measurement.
{"material": "amorphous Ta₆₀La₂₉Si₆Hf₅ oxide", "family": "amorphous high-κ oxides", "design": {"base": "Ta", "second": "Si", "second_percent": 6, "third": "Hf", "third_percent": 5, "fourth": "La", "fourth_percent": 29, "nitrogen": 0}, "nominal_atomic_percent": {"Hf": 1.58, "La": 9.19, "O": 68.3, "Si": 1.9, "Ta": 19.02}, "method": "One cell of this glass, which learned potentials quenched from the melt and DFT then relaxed. One cell's values scatter about the glass's. Springs kept the hot anions from pairing. So fast a quench leaves more disorder than a real glass has, and the composition may really crystallise or unmix. VASP then calculated the cells in r²SCAN+rVV10 at one k-point, without spin. A cell counts as relaxed if no force is over 0.15 eV/Å. A learned potential proposes how the ions follow a strain or a field, and directions in which it slides are pinned. That can leave one cell's modulus a fifth too high. The moduli are Voigt's averages, an upper bound. Neighbours are counted within 1.32 times the cation's usual distance to its three nearest anions, and their means are over the cations. The mean bond length averages each kind of bond's median. The formation energy is from the elements' crystals and molecules, whose runs had their own cutoff and k-meshes, with no correction. The electrons' responses are plain r²SCAN's. The spectrum is of independent electrons on a finer mesh, with the empty bands raised by HSE06's shift. Tauc's line is fitted where α is 30,000 to 200,000 per cm, and no gap is given where it ends well below the cells' lowest transitions. The index is at 633 nm, from ε∞ in a finite field, with that spectrum's dispersion.", "check_against_measurements": {"summary": "Against measurements on dense films and bulk glasses of oxides and oxynitrides, this method's mean error, and its root-mean-square error in a change, were: density 1% low and 5% (45 cases); Young's modulus 18% low and 21% (29 cases); index 1% high and 3% (34 cases); dielectric constant κ 3% low and 37% (76 cases); Tauc gap 13% low and 23% (31 cases, and 1 with no value). Over amorphous materials of all sorts, they were 1% high and 2% for 50 bond lengths, and 1% high and 13% for 53 coordination numbers. No formation energy or thermal conductivity was compared.", "properties": {"density": {"bar": "met", "least_change_taken_as_resolved": "12%"}, "Young's modulus": {"bar": "missed, with an error in a change of 21% (23% among films), against a bar of 11% and 64% for predicting no change", "least_change_taken_as_resolved": "26%"}, "refractive index": {"bar": "missed, with an error in a change of 4.1% among films, against a bar of 3.5% and 19% for predicting no change", "least_change_taken_as_resolved": "7%"}, "dielectric constant κ": {"bar": "missed, with an error in a change of 37% (45% among films), against a bar of 15% and 90% for predicting no change", "least_change_taken_as_resolved": "57%"}, "Tauc gap": {"bar": "missed, with an error in a change of 23%, against a bar of 9% and 39% for predicting no change", "least_change_taken_as_resolved": "26%"}, "mean bond length": {"bar": "missed, with an error in a change of 2.7% among films, against a bar of 2% and 22% for predicting no change", "least_change_taken_as_resolved": "4%"}, "mean coordination number": {"bar": "missed, with an error in a change of 13% (15% among films), against a bar of 10% and 69% for predicting no change", "least_change_taken_as_resolved": "17%"}}}, "atoms_in_the_cell": {"Hf": 2, "La": 9, "O": 69, "Si": 2, "Ta": 19}, "density_g_per_cm3": 7.311, "youngs_modulus_gpa": 88.768, "mean_coordination": 6.219, "mean_bond_length_angstrom": 2.178, "formation_energy_ev_per_atom": -3.296, "static_dielectric_constant": 19.388, "refractive_index": 2.058, "tauc_gap_ev": 4.636, "bulk_modulus_gpa": 80.323, "shear_modulus_gpa": 33.731, "electronic_dielectric_constant": 4.085, "hse06_gap_between_levels_at_gamma_ev": 4.546, "failures": [], "structure_from_the_learned_potential": {"cubic_cell_side_angstrom": 11.396, "positions_angstrom": {"Hf": [[10.389, 10.928, 7.529], [10.445, 7.865, 7.181]], "La": [[7.357, 8.543, 8.93], [7.468, 3.395, 10.815], [5.271, 1.544, 2.252], [8.898, 11.123, 4.136], [10.995, 1.147, 1.018], [2.52, 6.619, 8.094], [5.253, 1.418, 8.345], [9.586, 2.717, 6.914], [7.502, 7.051, 4.115]], "O": [[0.165, 6.794, 8.709], [5.559, 3.476, 9.479], [7.253, 9.363, 4.221], [9.335, 0.291, 9.008], [11.344, 9.582, 6.124], [0.216, 8.008, 3.81], [1.06, 5.369, 3.821], [5.355, 6.642, 2.971], [3.781, 10.596, 8.948], [9.054, 9.294, 7.471], [0.357, 4.18, 8.558], [8.986, 1.471, 11.338], [4.524, 7.747, 0.131], [2.925, 7.773, 4.297], [0.044, 0.804, 4.37], [2.989, 2.461, 9.186], [0.577, 10.81, 11.029], [3.657, 5.33, 5.341], [10.623, 4.599, 5.992], [9.134, 3.859, 8.986], [1.873, 0.576, 2.135], [0.106, 5.77, 1.374], [0.734, 7.007, 6.098], [3.253, 4.228, 3.103], [9.581, 5.851, 10.822], [0.429, 2.265, 10.622], [3.424, 1.659, 3.962], [0.261, 1.27, 7.848], [2.71, 6.348, 1.913], [9.398, 1.658, 2.847], [3.283, 5.201, 9.469], [7.215, 2.637, 7.181], [10.807, 8.217, 0.177], [6.227, 10.242, 7.904], [6.977, 8.485, 1.193], [7.105, 3.022, 1.928], [8.248, 10.282, 10.912], [9.368, 0.532, 6.19], [6.98, 1.169, 9.89], [9.563, 5.154, 3.409], [5.481, 3.328, 4.147], [7.633, 5.831, 1.584], [2.654, 8.865, 6.799], [4.686, 3.085, 6.535], [9.084, 6.59, 8.136], [2.346, 4.026, 0.346], [4.448, 10.34, 3.099], [10.358, 10.314, 2.323], [9.469, 7.52, 2.348], [2.264, 8.384, 10.075], [1.785, 2.956, 5.331], [11.284, 9.382, 8.701], [9.572, 7.197, 5.428], [1.957, 10.2, 4.108], [9.523, 3.877, 1.214], [8.178, 3.233, 4.772], [4.539, 2.303, 0.274], [5.216, 4.993, 0.33], [5.324, 8.691, 5.796], [5.877, 9.825, 10.669], [6.734, 11.188, 1.539], [1.503, 8.985, 1.63], [0.752, 2.981, 2.529], [4.518, 11.117, 6.079], [6.566, 0.479, 4.406], [6.8, 5.443, 5.834], [6.902, 6.711, 10.4], [4.657, 8.141, 8.707], [3.499, 10.348, 0.51]], "Si": [[6.931, 9.973, 0.55], [8.366, 0.433, 10.278]], "Ta": [[4.075, 3.869, 10.63], [0.561, 9.136, 10.405], [5.602, 10.308, 4.617], [4.543, 9.595, 7.326], [4.045, 9.27, 10.403], [1.432, 1.779, 3.831], [1.514, 8.775, 5.251], [3.638, 3.414, 4.965], [9.581, 5.825, 1.353], [11.025, 8.641, 2.122], [3.648, 6.227, 3.565], [1.659, 4.747, 1.894], [6.519, 3.647, 5.756], [6.064, 6.736, 0.61], [10.961, 5.896, 4.777], [10.187, 5.428, 9.116], [2.677, 10.315, 2.256], [1.125, 2.515, 9.004], [8.641, 3.305, 2.876]]}}, "structure_relaxed_by_dft": {"cubic_cell_side_angstrom": 11.212, "positions_angstrom": {"Hf": [[10.065, 10.871, 7.725], [10.121, 7.809, 7.13]], "La": [[6.736, 7.862, 7.681], [7.552, 3.086, 10.607], [5.193, 1.401, 2.088], [8.656, 10.981, 4.264], [10.9, 0.987, 0.844], [2.548, 6.404, 7.805], [6.385, 1.291, 7.352], [9.985, 2.744, 5.97], [7.22, 7.126, 3.665]], "O": [[0.043, 6.747, 8.787], [5.879, 3.153, 8.847], [7.005, 9.251, 4.574], [9.882, 0.101, 9.661], [10.881, 9.814, 6.101], [11.178, 8.473, 3.847], [1.102, 5.955, 3.681], [4.97, 6.624, 3.315], [3.387, 10.364, 9.238], [8.766, 9.19, 7.627], [0.69, 4.26, 8.231], [8.652, 1.173, 0.41], [4.573, 7.292, 0.099], [2.671, 8.207, 4.023], [10.922, 1.032, 4.397], [3.046, 2.327, 8.853], [0.059, 9.742, 0.147], [3.253, 5.354, 5.392], [10.456, 4.992, 5.757], [9.352, 3.389, 8.338], [1.632, 0.154, 2.154], [0.359, 5.061, 0.856], [0.617, 7.242, 6.021], [3.063, 4.23, 3.222], [9.354, 5.179, 10.411], [0.558, 2.268, 10.37], [3.446, 1.681, 3.85], [0.267, 1.259, 7.595], [2.771, 6.073, 1.729], [8.696, 2.155, 3.823], [3.572, 5.021, 9.073], [7.556, 3.192, 6.322], [10.4, 7.39, 0.265], [5.94, 10.164, 7.851], [6.882, 8.12, 1.369], [6.841, 2.956, 1.764], [8.133, 9.867, 10.992], [8.808, 0.663, 6.563], [7.401, 0.893, 9.419], [9.867, 4.893, 3.102], [5.314, 3.501, 4.073], [7.74, 5.625, 1.373], [2.37, 8.979, 6.857], [4.733, 3.317, 6.442], [8.907, 6.289, 7.796], [2.901, 3.638, 0.228], [4.374, 10.222, 3.25], [9.853, 10.267, 2.297], [9.63, 7.139, 2.529], [2.151, 7.972, 10.132], [1.699, 2.679, 5.332], [11.191, 9.229, 8.549], [9.239, 7.396, 5.31], [1.887, 10.617, 4.42], [9.377, 3.579, 1.164], [7.51, 4.788, 4.094], [5.031, 2.091, 11.141], [5.625, 4.721, 10.986], [4.875, 8.702, 6.007], [5.64, 9.711, 10.86], [6.722, 10.784, 1.906], [1.405, 8.453, 1.809], [1.071, 2.659, 2.415], [4.206, 0.004, 6.219], [6.401, 0.554, 4.846], [6.309, 6.083, 6.102], [7.01, 6.934, 9.871], [4.391, 8.064, 8.61], [3.35, 9.825, 0.843]], "Si": [[6.836, 9.65, 0.774], [8.431, 0.135, 10.386]], "Ta": [[4.368, 3.459, 9.922], [0.344, 8.321, 10.133], [5.349, 10.196, 4.859], [4.07, 9.826, 7.548], [3.974, 8.911, 10.463], [1.449, 1.377, 3.852], [1.224, 9.022, 5.327], [3.531, 3.363, 4.936], [9.77, 5.59, 1.138], [10.73, 8.679, 1.918], [3.171, 6.3, 3.6], [1.952, 4.338, 1.591], [6.293, 4.291, 5.587], [6.265, 6.456, 0.211], [10.627, 6.264, 4.399], [10.032, 5.064, 8.686], [2.587, 9.75, 2.545], [1.199, 2.488, 8.703], [8.253, 3.58, 2.767]]}}, "run_times": ["melt and quench on the learned potential PET-MAD-S 1.6 (with VASP's single points, to correct its pressure), 6 runs (98 to 104 atoms): 6,032 to 8,514 s each on 4 vCPUs (AMD EPYC, Intel Xeon).", "r²SCAN+rVV10 relaxation in VASP, 6 runs (98 to 104 atoms): 497 to 9,189 s each on 16 vCPUs (AMD EPYC, Intel Xeon).", "r²SCAN response to a field in VASP, 4 runs (98 to 101 atoms): 1,964 to 4,275 s each on 16 vCPUs (AMD EPYC, Intel Xeon).", "r²SCAN+rVV10 force constants in VASP, 4 runs (98 to 101 atoms): 1,014 to 1,514 s each on 16 vCPUs (AMD EPYC, Intel Xeon).", "r²SCAN+rVV10 elastic constants in VASP, 6 runs (98 to 104 atoms): 1,031 to 2,067 s each on 16 vCPUs (AMD EPYC, Intel Xeon).", "HSE06 levels in VASP, 4 runs (98 to 101 atoms): 303 to 575 s each on 16 vCPUs (AMD EPYC, Intel Xeon).", "r²SCAN optical spectrum in VASP, 4 runs (98 to 101 atoms): 569 to 954 s each on 16 vCPUs (AMD EPYC, Intel Xeon)."]}